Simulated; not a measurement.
{"formula": "FrCu2Cl3", "space_group": "Cmcm", "property": "refractive index and optical absorption", "method": {"name": "r²SCAN+rVV10 by independent particles, moved to HSE06's gap, without excitons, local fields, phonons or spin–orbit coupling", "program": "dft", "known_error": "In our tests on 54 crystals with direct gaps over 1.2 eV, it missed the refractive index measured below the gap by 3% on average, while Abbe numbers were about a quarter too high, and absorption near the edge was often only half the measured."}, "notes": ["The onsets share the error of HSE06's gap. In our tests on 80 compounds of Cu or Ag, HSE06 missed the measured gap by 0.35 eV on average, and was usually too narrow.", "The remaining notes are on the crystal's structure and ground state.", "Nearly all the compounds of Fr from which the hull is built are copies of like elements' compounds, so a missing competing phase is likelier than usual.", "r²SCAN binds monovalent Cu in halides too weakly against divalent Cu and the metal, by 0.3 to 0.5 eV for each Cu atom in our tests against measurement. So it makes the real CuCl, CuBr and CuI unstable, and halides with less Cu too stable.", "r²SCAN+rVV10 puts Cu's and Ag's filled d levels too high, so such a compound's gap is typically 1 to 2 eV too narrow, and can close."], "structure": {"cell": {"a": 9.217, "b": 11.724, "c": 5.591}, "sites": [["Fr", "4c", 0, 0.1691, 0.25], ["Cu", "8e", 0.3594, 0, 0], ["Cl", "4c", 0, 0.6259, 0.25], ["Cl", "8g", 0.2237, 0.8866, 0.25]], "relaxed_in": "r²SCAN+rVV10", "starting_structure": "a guess, made by putting other elements into another crystal's structure, with its cell estimated from like compounds, by learned potentials and a fit to DFT's volumes"}, "values": {"refractive_index_at_long_wavelengths": 1.83, "electronic_permittivity": 3.36, "refractive_index_at_589_nm": 1.87, "refractive_index_at_589_nm_by_polarisation": {"along a": 1.86, "along b": 1.85, "along c": 1.88}, "birefringence_at_long_wavelengths": 0.033, "birefringence_at_589_nm": 0.034, "abbe_number": 34, "onset_of_direct_absorption_at_1_per_μm_eV": 3.74, "onset_above_band_gap_eV": 0.46, "onset_of_direct_absorption_at_10_per_μm_eV": 5.86, "direct_absorption_at_589_nm_per_μm": 0, "efficiency_of_an_ideal_solar_cell_0.5_μm_thick_by_direct_absorption_percent": 1.0}, "ground_state": {"method": "r²SCAN+rVV10", "program": "dft", "energy_above_hull_meV_per_atom": 22, "magnetic_order": "none"}, "notes_on_the_results": {"notes": ["Every transition is moved up by 1.37 eV, which makes the least direct gap 3.28 eV, as in HSE06. That is also its band gap.", "The transition across r²SCAN+rVV10's least direct gap, at Γ, is weak: its Kane energy 2|p|²/m is 0.14 eV, as a mean over polarisations (0.42 along a, 0.00 along b and 0.00 along c). The first transition at that point whose mean Kane energy is 1 eV or more lies 2.64 eV higher.", "Direct absorption that is under 1 per μm, but can still matter in a thick piece, begins at the least direct gap of 3.28 eV.", "Some polarisation reaches 1 per μm at 3.54 eV, and at 3.78 eV all of them do, a spread of 0.24 eV. By axis, it is first reached at 3.76 eV along a, 3.78 eV along b and 3.54 eV along c."]}, "run_times": {"this_property": ["HSE06 single point with band energies (12 atoms, 36 k-points, bands at 4 k-points): 21 s on 32 vCPUs (Intel Xeon).", "r²SCAN+rVV10 single point with independent-particle optics, 2 runs (12 atoms, 54 k-points): 46 s (1 k-point for the optics, 22 empty bands) and 7.7 min (56 empty bands, k·p interpolation between the k-points) on 4 vCPUs (Intel Xeon).", "Together these used 45 vCPU-minutes."]}}